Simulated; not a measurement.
{"formula": "NiIn2S4", "space_group": "Imma", "property": "relaxed structure and formation energy", "method": {"name": "r²SCAN", "program": "dft", "known_error": "On compounds other than oxides and halides in our tests, it missed measured formation enthalpies by 0.06 eV per atom and volumes by 1.6% on average. Its competing phases and elements may have used any of our builds. Put on one zero, their energies agreed within 0.13 meV per atom in nine of ten, but about one magnetic run in fifty ended in another state."}, "notes": ["A learned potential took the relaxation's first steps, and DFT finished it. No distortion of lower symmetry was looked for, except any that an order of spins or orbitals brings, so the crystal may be unstable against one.", "The hull is built from a list of measured and predicted phases of these elements, in the same method. Most of those were relaxed by a learned potential and then loosely by DFT, which in a few left the potential's cell as it was.", "In our tests the cohesive energies of 22 transition metals missed by 0.4 eV per atom on average, and a compound carries its elements' errors in proportion.", "A label such as In1 counts that element's sites, in the structure's order.", "The relaxed crystal is itself among the listed phases, one from the Materials Project.", "Its gap is called direct or indirect in the zone of the magnetic cell, which is twice as large as the crystal's primitive cell and folds its bands.", "r²SCAN can choose the wrong magnetic order, or give one to a crystal that really has none."], "caution": "Some of these results are doubtful; see the notes after them.", "structure": {"cell": {"a": 7.426, "b": 7.523, "c": 10.489}, "sites": [["Ni", "4c", 0.25, 0.25, 0.25], ["In", "4a", 0, 0, 0], ["In", "4e", 0, 0.25, 0.6332], ["S", "8h", 0, 0.0349, 0.2458], ["S", "8i", 0.2407, 0.25, 0.018]], "relaxed_in": "r²SCAN", "before_relaxation": {"source": "a calculated one from the Materials Project", "space_group": "Imma", "cell": {"a": 7.406, "b": 7.603, "c": 10.486}, "sites": [["Ni", "4c", 0.25, 0.25, 0.25], ["In", "4a", 0, 0, 0], ["In", "4e", 0, 0.25, 0.6348], ["S", "8h", 0, 0.0444, 0.2483], ["S", "8i", 0.2418, 0.25, 0.0244]]}}, "values": {"formation_energy_eV_per_atom": -0.688, "energy_above_hull_meV_per_atom": 0, "cohesive_energy_eV_per_atom": 3.73, "band_gap_eV": 1.24, "gap_is_direct": true, "least_direct_gap_eV": 1.24, "density_g_per_cm3": 4.72, "volume_Å3_per_atom": 20.93, "magnetic_order": "antiferromagnetic", "kind_of_order_is_decided_in_this_method": true, "net_moment_μB_per_formula_unit": 0.0, "dimensions_of_bonding": 3, "is_polar": false, "nearest_neighbours_Å": {"Ni–S": 2.43, "In–S": 2.49}, "neighbours": {"Ni": "6 S (2 at 2.43 and 4 at 2.46 Å) [NiS₆ octahedron, angles 82 to 98°]", "In1": "6 S (2 at 2.59 and 4 at 2.60 Å) [InS₆ octahedron, angles 82 to 98°]", "In2": "4 S (2 at 2.49 and 2 at 2.50 Å) [InS₄ tetrahedron, angles 101 to 119°]", "S1": "2 Ni at 2.46 Å and 2 In at 2.49 and 2.59 Å", "S2": "1 Ni at 2.43 Å and 3 In (1 at 2.50 and 2 at 2.60 Å)"}, "shortest_distances_of_other_pairs_Å": {"Ni–Ni": 3.71, "Ni–In": 3.72, "In–In": 3.76}, "lowest_mixture_of_other_formulas": [{"formula": "In2S3", "space_group": "I4_1/amd", "share_of_atoms": 0.714, "formation_energy_eV_per_atom": -0.767, "structure_is_from": "the Materials Project"}, {"formula": "NiS", "space_group": "P6_3/mmc", "share_of_atoms": 0.286, "formation_energy_eV_per_atom": -0.486}], "energy_above_that_mixture_meV_per_atom": -1}, "measured": ["Measured on NiIn2S4 (spinel, Fd-3m): density 4.71 g/cm³ (298 K).", "Measured on NiIn2S4 (inverse spinel, Fd-3m): density 4.8 g/cm³."], "notes_on_the_results": {"notes": ["Through its 6 S, Ni shares edges with 2 Ni and 4 In, and corners with 6 In. Through its 6 S, In1 shares edges with 4 Ni and 2 In, and corners with 6 In (In–S–In 115 to 119°). Through its 4 S, In2 shares corners with 6 Ni and 6 In (In–S–In 115 to 119°).", "The formation energy is relative to ferromagnetic fcc Ni, tetragonal In and orthorhombic S₈.", "An estimate puts this formula's other structure higher. It rests on a stored DFT result in the DFT code's r²SCAN+rVV10, shifted by a fit to the scale of the DFT code's r²SCAN. Only the shift depends on a structure that a learned potential relaxed. The nearest is in space group Fd-3m, and is estimated to lie about 90 meV per atom higher.", "Without a U, the gap in r²SCAN of a compound with moments on an open d shell can be several times too narrow."]}, "run_times": {"relaxation_and_ground_state": ["The learned potential PET-OMat, first guess at the structure, which DFT may not use (14 atoms): 12 s on 4 vCPUs (AMD EPYC).", "r²SCAN single point, 5 runs (14 atoms): from 10 s (4×4×4 k-mesh, light settings) to 21 s (4×4×4 k-mesh, spin-polarised, light settings) on 4 vCPUs (AMD EPYC), summing to 72 s.", "r²SCAN single point, 10 runs (spin-polarised): from 10 s (28 atoms, 36 k-points, light settings) to 23 s (56 atoms, 16 k-points, light settings) on 16 vCPUs (AMD EPYC), summing to 2.5 min.", "r²SCAN relaxation, 2 runs (spin-polarised, 5 steps): 13 s (14 atoms, 4×4×4 k-mesh) and 22 s (28 atoms, 3×3×3 k-mesh) on 16 vCPUs (AMD EPYC).", "r²SCAN single point with band energies, 2 runs (28 atoms, 72 k-points, spin-polarised): 19 s (bands at 4 k-points) and 33 s (bands at 42 k-points) on 16 vCPUs (AMD EPYC).", "Together these used 69 vCPU-minutes."]}}